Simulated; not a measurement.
{"formula": "LaAcPa2O8", "space_group": "I-4m2", "property": "refractive index and optical absorption", "method": {"name": "r²SCAN by independent particles, moved to HSE06's gap, without excitons, local fields, phonons or spin–orbit coupling", "program": "dft", "known_error": "In our tests on 54 crystals with direct gaps over 1.2 eV, it missed the refractive index measured below the gap by 3% on average, while Abbe numbers were about a quarter too high, and absorption near the edge was often only half the measured."}, "notes": ["The onsets share the error of HSE06's gap. In our three tests on gaps that end in an empty f level, HSE06 without spin–orbit coupling lay 0 to 1.1 eV above the measured optical gap.", "Coordinates of k are in the reciprocal axes of the conventional cell.", "The remaining notes are on the crystal's structure and ground state.", "Few compounds of Pa have been made, so a missing competing phase is likelier than usual.", "Where empty 5f levels set the gap, that in r²SCAN can be far narrower than a hybrid functional's, and we haven't tested it against measurement.", "With spin–orbit coupling a gap in r²SCAN is usually too narrow, so it needn't be nearer the real one than the gap without."], "caution": "Some of these results are doubtful; see the notes after them.", "structure": {"cell": {"a": 5.622, "c": 10.935}, "sites": [["La", "2a", 0, 0, 0], ["Ac", "2c", 0, 0.5, 0.25], ["Pa", "2b", 0, 0, 0.5], ["Pa", "2d", 0, 0.5, 0.75], ["O", "16j", 0.2221, 0.2531, 0.6236]], "relaxed_in": "r²SCAN", "starting_structure": "a calculated one from the Alexandria database"}, "values": {"refractive_index_at_long_wavelengths": 2.16, "electronic_permittivity": 4.68, "refractive_index_at_589_nm": 2.22, "refractive_index_at_589_nm_by_polarisation": {"across c": 2.21, "along c": 2.23}, "birefringence_at_long_wavelengths": 0.015, "birefringence_at_589_nm": 0.019, "abbe_number": 28, "onset_of_direct_absorption_at_1_per_μm_eV": 4.53, "onset_above_band_gap_eV": 0.25, "onset_of_direct_absorption_at_10_per_μm_eV": 4.82, "direct_absorption_at_589_nm_per_μm": 0, "efficiency_of_an_ideal_solar_cell_0.5_μm_thick_by_direct_absorption_percent": 0.0}, "ground_state": {"method": "r²SCAN", "program": "dft", "energy_above_hull_meV_per_atom": 50, "magnetic_order": "none"}, "notes_on_the_results": {"notes": ["Every transition is moved up by 1.23 eV, which makes the least direct gap 4.33 eV, as in HSE06. The band gap in HSE06 is 4.28 eV, and without phonons nothing is absorbed between the two.", "The transition across r²SCAN's least direct gap, at a point near k = (0.49, 0, 0.35), is weak: its Kane energy 2|p|²/m is 0.05 eV, as a mean over polarisations (0.08 across c and 0.00 along c). No transition at that point up to 3.0 eV higher has a mean Kane energy of 1 eV.", "Some polarisation reaches 1 per μm at 4.35 eV, and at 4.61 eV all of them do, a spread of 0.26 eV. By axis, it is first reached at 4.35 eV across c and 4.61 eV along c.", "Up to 11 eV, the mean ε₂, smoothed by 0.1 eV, has peaks of 6.2 at 5.4 eV and 5.2 at 9.4 eV.", "If p, d or f levels of Pa form a band edge, spin–orbit coupling mixes them, which can brighten a weak or forbidden transition, though not one that parity forbids, and can shrink the spread between polarisations. r²SCAN misplaces the f levels of La and Pa, so the transitions from or to them are unreliable.", "Spin–orbit coupling, which is left out, narrows the least direct gap by 0.12 eV, and may move the onsets by as much."]}, "run_times": {"this_property": ["HSE06 single point with band energies (12 atoms, 32 k-points, bands at 3 k-points): 92 s on 16 vCPUs (Intel Xeon).", "r²SCAN single point with independent-particle optics, 2 runs (12 atoms, 5×5×5 k-mesh): 31 s (1 k-point for the optics, 68 empty bands) and 5.0 min (86 empty bands, k·p interpolation between the k-points) on 4 vCPUs (Intel Xeon).", "Together these used 47 vCPU-minutes."]}}